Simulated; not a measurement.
{"formula": "Ta3NbMoS10", "space_group": "R3m", "property": "orbital make-up of the electronic states", "method": {"name": "r²SCAN+rVV10, with Löwdin's projections of the states", "program": "our DFT code", "known_error": "In our tests on 61 crystals, our DFT code and VASP agreed within 0.05 eV on a centre and 1 point on a share nine times in ten, but another choice of orbitals often changes a share by 10 to 60% of itself, and typically moves a centre by 0.1 eV, or by 0.3 for an early metal's d and 0.7 for a metal's p."}, "notes": ["Our DFT code projects the states on free atoms' orbitals, made orthogonal by Löwdin's method, and our own script averages over energy, so counts and shares are approximate.", "A shell's centre is the mean energy of the middle 80% of its filled states, over all its element's atoms, and its marks are the means around their 10% and 90% points. Its count includes its share of the bonds, so a formally empty shell has one too.", "Energies are from the Fermi level, and states are counted down to −17 eV. A shell may have gaps between its marks, so its centre is a mean and needn't be a level. Weight in a distant band can pull a mark far out, and the centre too.", "Densities of states are of both spins, and are converged to about 5%, except beside narrow peaks and in dips. Those at the Fermi level are averaged over about 0.1 eV, so beside a steep edge they take in its tail.", "The rest of the states lies in shells that aren't named, such as most elements' outer s, or in no orbital, as between the atoms. Most metals' empty p shells aren't projected on, so their neighbours' counts and shares take in part of that weight.", "These states are calculated without spin–orbit coupling, which would split Ta 5d.", "The remaining notes are on the crystal's structure and ground state.", "r²SCAN+rVV10 can give a metal moments that are too large, or that the real one lacks, and can choose the wrong order."], "caution": "The crystal's structure or ground state is in some doubt; see the notes after the results.", "structure": {"cell": {"a": 3.298, "c": 92.079}, "sites": [["Ta", "3a", 0, 0, 0], ["Ta", "3a", 0, 0, 0.2009], ["Ta", "3a", 0, 0, 0.4004], ["Nb", "3a", 0, 0, 0.8006], ["Mo", "3a", 0, 0, 0.6003], ["S", "3a", 0, 0, 0.1168], ["S", "3a", 0, 0, 0.151], ["S", "3a", 0, 0, 0.3163], ["S", "3a", 0, 0, 0.3503], ["S", "3a", 0, 0, 0.5172], ["S", "3a", 0, 0, 0.5512], ["S", "3a", 0, 0, 0.7167], ["S", "3a", 0, 0, 0.7507], ["S", "3a", 0, 0, 0.9172], ["S", "3a", 0, 0, 0.9501]], "relaxed_in": "r²SCAN+rVV10", "starting_structure": "a calculated one, made by putting other elements into a structure from the Materials Project or the Crystallography Open Database and relaxing it with the learned potential PET-OMat"}, "values": {"filled_shells": {"Ta 5d": {"electrons_per_atom": 3.8, "centre_eV": null, "lower_mark_eV": null, "upper_mark_eV": -0.5}, "Nb 4d": {"electrons_per_atom": 4.0, "centre_eV": null, "lower_mark_eV": null, "upper_mark_eV": -0.6}, "Mo 4d": {"electrons_per_atom": 5.1, "centre_eV": -3.4, "lower_mark_eV": null, "upper_mark_eV": -1.0}, "S 3p": {"electrons_per_atom": 4.4, "centre_eV": -3.37, "lower_mark_eV": -5.6, "upper_mark_eV": -1.5}}, "states_at_the_fermi_level_per_eV_per_atom": 0.12, "mean_states_per_eV_per_atom_in_ranges_from_the_fermi_level": {"−1.5 to 0 eV": 0.39, "−0.3 to 0 eV": 0.17, "0 to 0.3 eV": 0.4, "0 to 1.5 eV": 0.21}, "shares_at_the_fermi_level_percent": {"Ta 5d": 50, "S 3p": 20, "Nb 4d": 19, "Mo 4d": 5, "the rest": 6}, "states_at_the_fermi_level_per_eV_per_atom_of_its_element": {"Ta 5d": 0.3, "Nb 4d": 0.35, "Mo 4d": 0.082, "S 3p": 0.037}}, "ground_state": {"method": "r²SCAN+rVV10", "program": "our DFT code", "energy_above_hull_meV_per_atom": 10, "magnetic_order": "antiferromagnetic"}, "notes_on_the_results": {"notes": ["Part of Ta 5d lies far down, among the s bands, which pull its lower mark down to −10.0 eV, and can pull its centre too, which comes out at −3.59 eV, so neither is given as a value.", "Part of Nb 4d lies far down, among the s bands, which pull its lower mark down to −9.4 eV, and can pull its centre too, which comes out at −3.32 eV, so neither is given as a value.", "Part of Mo 4d lies far down, among the s bands, which pull its lower mark down to −8.3 eV, so that isn't given as a value.", "Within 1.5 eV of the Fermi level the density of states, per eV and atom and averaged over about 0.1 eV, is highest (0.68) at the lower end of that range. Within 1.5 eV of the Fermi level it is lowest (0.085) at +1.15 eV.", "The remaining notes are on the crystal's structure and ground state.", "In its magnetic order, a distortion shifts atoms by up to 0.01 Å, which is averaged out in the structure that is given.", "The ground state's bands, in r²SCAN+rVV10, touch or overlap only slightly, and that functional can close a real gap."]}, "run_times": {"this_property": ["Our DFT code, r²SCAN+rVV10 single point with density of states (60 atoms, 363 k-points, 2,400-point k-mesh for the density of states, spin-polarised): 2.0 h on 32 vCPUs (AMD EPYC)."]}}